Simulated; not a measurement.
{"formula": "MgZnF4", "space_group": "Pnc2", "property": "spontaneous polarisation and its reversal", "method": {"name": "r²SCAN, by the Berry phase along a path from a relaxed non-polar structure, at 0 K", "program": "The DFT code, with our own scripts for that structure, the path, the branch and the barrier", "known_error": "In our tests on 22 ferroelectric phases, the polarisation at 0 K was typically 28% from the one measured at finite temperature and usually too high, by half or more in all five with barriers under 5 meV per atom. At worst it was 6.6 times the measured one in SrBi₂Ta₂O₉ and 3.5 times in Sn₂P₂S₆, or 1.9 and 2.3 times other published values, which we took up only after seeing those misses. No measurement tests the barrier or the field."}, "notes": ["The polarisation by this route is the change from the reference, a non-polar structure halfway to the reversed crystal, on the one branch that the Berry phase follows over 7 points of a path from there to the crystal, which are interpolated and not relaxed. It is the charge that this route carries, and one that moves other atoms, or turns whole molecules, can give another size or the opposite sign.", "The reference was relaxed with its symmetry held, and is given with its own axes, origin and order of sites.", "The shifts of the crystal's sites run from the reference to the crystal, and are measured from the mean of the F atoms.", "The reference is the top of the path. Another route could be easier.", "The ideal field comes from the path's steepest slope of the energy against the polarisation, with the whole crystal turning over at once. Real crystals switch at far lower fields, by moving the walls between domains, if they don't break down first.", "References were sought only in the crystal's primitive cell. An antipolar order that needs a larger cell wasn't tried, and could lie far lower, even below the crystal.", "Beside a near reference, a far one is taken for the top of the polar well only where a firm path with a low barrier leads to it.", "The remaining notes are on the crystal's structure and ground state.", "The gap of a halide in r²SCAN is typically 25 to 35% too narrow, by our tests."], "caution": "Some of these results are doubtful; see the notes after them.", "values": {"spontaneous_polarisation_μC_per_cm2": null, "switching_barrier_upper_bound_meV_per_atom": 84.9, "polar_well_depth_upper_bound_meV_per_atom": 84.9, "ideal_switching_field_upper_bound_MV_per_cm": 1176, "polarisation_by_this_route_μC_per_cm2": 2.3, "its_components_along_the_axes_μC_per_cm2": {"c": 2.3}, "quanta_between_branches_μC_per_cm2": {"c": 67.9}, "shifts_along_the_polarisation_Å": {"Mg": 0.53, "Zn": -0.48, "F1": 0.16, "F2": -0.16}, "reference_band_gap_eV": 5.7, "reference_energy_above_the_crystal_meV_per_atom": 84.9, "reference_structure": {"space_group": "Pban", "origin_choice": 2, "cell": {"a": 4.932, "b": 5.327, "c": 4.939}, "sites": [["Mg", "2a", 0.25, 0.25, 0], ["Zn", "2c", 0.75, 0.25, 0.5], ["F", "8m", 0.0047, 0.5856, 0.2447]]}}, "structure": {"cell": {"a": 5.096, "b": 4.63, "c": 5.606}, "sites": [["Mg", "2a", 0, 0, 0], ["Zn", "2b", 0.5, 0, 0.3183], ["F", "4c", 0.1631, 0.2331, 0.2685], ["F", "4c", 0.3268, 0.7276, 0.5407]], "relaxed_in": "r²SCAN", "starting_structure": "a calculated one from the Alexandria database"}, "ground_state": {"method": "r²SCAN", "program": "dft", "energy_above_hull_meV_per_atom": 6, "magnetic_order": "none"}, "notes_on_the_results": {"notes": ["The polarisation is given as this route's and not as the crystal's, since the route carries so little charge for its barrier that a field is unlikely to drive it.", "The path has a gap at every point that was calculated.", "Another reference, in space group P2/c, lies 127 meV per atom above the crystal. Its unrelaxed path's barrier is 127 meV per atom. It gives the same polarisation.", "Another reference, in space group Pmna, lies 135 meV per atom above the crystal. Its unrelaxed path's barrier is 135 meV per atom. By that route the polarisation would be 65.6 μC/cm² along −c, since other atoms end in other places, and so more or less charge is carried across the crystal.", "Another reference, in space group P2/c, lies 171 meV per atom above the crystal. Its unrelaxed path's barrier is 171 meV per atom. It gives the same polarisation.", "Another reference, in space group Pmna, lies 135 meV per atom above the crystal. Its unrelaxed path's barrier is 200 meV per atom. By that route the polarisation would be 70.2 μC/cm² along +c, since other atoms end in other places, and so more or less charge is carried across the crystal.", "The search went on to far references, which take a large shear, or a shift of over 1.2 Å for some atom or 0.56 Å as a root mean square. Their paths' values are printed only for comparison, since a real crystal may well not switch by so long a route.", "A far one, in space group P2/c, lies 157 meV per atom above the crystal. Its unrelaxed path's barrier is 157 meV per atom, and it carries 2.3 μC/cm².", "A far one, in space group P2_1/c, lies 39.3 meV per atom above the crystal. Its unrelaxed path's barrier is 230 meV per atom, and it carries 2.3 μC/cm²."]}, "run_times": {"this_property": ["r²SCAN relaxation, 14 runs (12 atoms): from 7 s (96 k-points, 2 steps) to 27 s (72 k-points, 10 steps) on 4 vCPUs (AMD EPYC), summing to 3.0 min.", "r²SCAN relaxation (12 atoms, 300 k-points, 2 steps): 7 s on 16 vCPUs (AMD EPYC).", "r²SCAN single point, 6 runs (12 atoms): from 13 s (300 k-points) to 21 s (280 k-points) on 4 vCPUs (AMD EPYC), summing to 1.7 min.", "r²SCAN single point with band energies, 11 runs (12 atoms): from 7 s (96 k-points, bands at 19 k-points) to 13 s (96 k-points, bands at 95 k-points) on 4 vCPUs (AMD EPYC), summing to 1.7 min.", "r²SCAN single point with band energies, 4 runs (12 atoms): from 6 s (72 k-points, bands at 151 k-points) to 8 s (80 k-points, bands at 153 k-points) on 16 vCPUs (AMD EPYC), summing to 28 s.", "r²SCAN single point with Berry-phase polarisation, 51 runs (12 atoms): from 9 s to 20 s (both of those: 150 k-points) on 4 vCPUs (AMD EPYC), summing to 12 min.", "The learned potential PET-OMat, screening of polarisation-switching paths (12 atoms, 2 paths): 18 s on 4 vCPUs (AMD EPYC).", "Together these used 85 vCPU-minutes."]}}